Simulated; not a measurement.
{"formula": "NdIrSi", "space_group": "P2_13", "property": "surface energy and work function", "of": {"face": "(1 1 1)", "terminations": ["Nd, with Si at 0.52 Å beneath it as cut", "Ir, with 3 Si at 0.48 Å beneath it as cut"]}, "method": {"name": "r²SCAN on a slab", "program": "our DFT code", "known_error": "In our r²SCAN tests, work functions were 0.2 eV too low on average and up to 0.7 (37 faces of 16 crystals), and five elements' mean surface energies within 21% of measurement; compounds' are untested."}, "notes": ["The surface stress is rough: in our test on one face of a metal, it went from 0.8 to 1.9 N/m with the mesh and the thickness.", "The cut breaks 14.4 Nd–Si (3.14 to 3.23 Å), 8.6 Nd–Ir (3.09 Å), 8.6 Nd–Nd (3.88 Å) and 4.3 Ir–Si (2.32 Å) bonds per nm², for the two new faces together.", "The slab's two sides differ, so its energy and stress are their means, and any pair of numbers is in the order of the terminations.", "The slab is bare and stoichiometric. A learned potential (PET-OMat) chose its cut and starting positions, from which r²SCAN relaxed it, with its middle held. A reconstruction may have been missed, and no other thickness was tried.", "The values leave out spin–orbit coupling.", "The remaining notes are on the crystal's structure and ground state.", "Nd is calculated as trivalent, with its 4f electrons held in the core, so their moment and levels are left out. Its PAW file is pslibrary's, regenerated with an added f projector that was set by agreement with VASP.", "The ground state's values with spin–orbit coupling are our DFT code's without it, plus the changes that VASP finds in r²SCAN, since our DFT code can't add it with our PAW files that hold 4f electrons in the core."], "caution": "The crystal's structure or ground state is in some doubt; see the notes after the results.", "structure": {"cell": {"a": 6.332}, "sites": [["Nd", "4a", 0.1235, 0.1235, 0.1235], ["Ir", "4a", 0.4312, 0.4312, 0.4312], ["Si", "4a", 0.8374, 0.8374, 0.8374]], "relaxed_in": "r²SCAN", "starting_structure": "a calculated one from the Materials Project", "slab": {"atoms": 36, "thickness_A": 11.0, "surface_cell": {"a": 8.96, "b": 8.96, "gamma": 60.0}}}, "values": {"mean_surface_energy_J_per_m2": 1.69, "work_function_eV": [4.01, 4.14], "mean_tensile_surface_stress_averaged_over_directions_N_per_m": 1.2, "outer_atoms_move_out_from_slab_middle_A": [{"Nd": -0.39}, {"Ir": 0.2}]}, "ground_state": {"method": "r²SCAN", "program": "our DFT code", "energy_above_hull_meV_per_atom": 0, "magnetic_order_without_4f_moments": "none"}, "notes_on_the_results": {"notes": ["Another cut of this face gives 1.69 J/m², as the mean of its two sides.", "The remaining notes are on the crystal's structure and ground state.", "Learned potentials relaxed some other structures of this formula and put them higher, and DFT didn't calculate them, so one may still be lower."]}, "run_times": {"this_property": ["The learned potential PET-OMat, first guess at the structure, which DFT may not use (12 atoms): 11 s on 4 vCPUs (AMD EPYC).", "The learned potential PET-OMat, screening and relaxations of candidate slabs, 3 runs (at most 112 atoms): from 51 s (1 face) to 5.2 min (8 faces) on 16 vCPUs (AMD EPYC), summing to 7.7 min.", "Our DFT code, r²SCAN relaxation in a fixed cell, 6 runs (cell with vacuum): from 48 s (24 atoms, 36 k-points, 6 steps) to 3.0 min (36 atoms, 30 k-points, 10 steps) on 16 vCPUs (AMD EPYC), summing to 7.7 min.", "Our DFT code, r²SCAN single point, 9 runs: from 29 s (12 atoms, 945 k-points) to 87 s (36 atoms, 63 k-points, cell with vacuum) on 16 vCPUs, summing to 7.6 min.", "Together these used 6.2 vCPU-hours.", "These runs were for 6 cuts of its faces together."]}}